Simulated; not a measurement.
{"material": "amorphous SiO₂/largely crystalline HfO₂ with an oxide layer of 50% Mo and 50% Y", "family": "dipole layers between amorphous silica and largely crystalline hafnia", "design": {"dopant": "Y", "codopant": "Mo", "share": 50}, "added_cations_1e14_per_cm2": {"Mo": 3.63, "Y": 3.63}, "method": "Learned potentials made this structure. NEP89 quenched the two films, and PET-MAD relaxed them, and then, with every mass set to 25 u, melted the middle of the stack at 5000 K, held it at 3200 K for 4.5 ps, cooled it to 1400 K in 9 ps and then to 100 K, and relaxed it. r²SCAN at 500 eV (PAW, Γ point, dipole correction) then relaxed it for up to 12 steps, towards 0.12 eV/Å. Atoms tagged 0 stayed where the potentials put them, and those tagged 2 moved as one body. The undoped stacks' and crystalline oxides' values were calculated beforehand in the DFT code, with the same PAW files. A threshold shift is the vacuum step of a blank, which is the same stack with a layer of HfO₂, less this stack's.", "check_against_measurements": "This method missed its check: for six elements, differences between mean shifts were 0.32 V off, where 0.25 was allowed and predicting no change gives 0.44. That supports a large change's direction, and not its size. The other quantities are unchecked. No measured shift was compared for Mo. Measured with Y alone, in other stacks: −0.14 V for 0.1 nm of its oxide, and −0.22 V for 0.7 nm (Zheng et al., IEEE Transactions on Electron Devices, 2022).", "limits": "There is no silicon channel, gate metal or fixed charge, and the layer was put at the interface by hand. The potentials have no explicit long-range electrostatics. PET-MAD's energies favour large dipoles more than r²SCAN's do, so it probably exaggerates differences between layers. The slab's free faces can set its gap. The melt's height is fixed by an assumed volume for each oxide, which the added thickness mostly repeats.", "note": "This is one small glass. Its step scatters from glass to glass by 0.6 to 1.2 V, depending on the layer, so only the mean of many is a prediction. A state's shares are as the DFT code divides it among the atoms, and another division would give other shares.", "zero_of_the_shifts": "The blank only adds HfO₂ to HfO₂, which should shift nothing, yet its vacuum step lies 0.26 ± 0.05 V from that of the stack with no layer, for an unknown cause. So the zero of these shifts is unsure by about that much, and those from the blank were mostly more negative than the measured ones. This layer's mean shift is negative from the blank and positive from the stack with no layer, so the calculation doesn't show which way it moves a threshold.", "threshold_shift_of_all_cells_V": {"mean": -0.226, "standard_error": 0.074, "cells": 128, "mean_from_the_stack_with_no_layer": 0.039}, "r2SCAN": {"vacuum_step_hafnia_less_silica_eV": -1.71, "slab_gap_eV": 2.344, "highest_filled_state_shares": {"Si": 0.01, "O": 0.94, "Hf": 0.03, "Mo": 0.01, "Y": 0.01}, "lowest_empty_state_shares": {"Si": 0.0, "O": 0.37, "Hf": 0.03, "Mo": 0.59, "Y": 0.02}, "threshold_shift_V": -0.692, "largest_force_left_eV_per_angstrom": 0.058, "dopants": {"Mo": {"effective_coordination_number": 4.42, "oxygen_bond_angstrom": 1.818, "share_of_its_oxygens_on_Si": 0.05, "share_of_its_oxygens_on_Hf": 0.58}, "Y": {"effective_coordination_number": 5.54, "oxygen_bond_angstrom": 2.238, "share_of_its_oxygens_on_Si": 0.27, "share_of_its_oxygens_on_Hf": 0.55}}, "Si_O_Si_bridges": 42, "oxygens_on_one_Si": 12, "O_O_bonds": 0}, "structure_from_the_learned_potentials": {"cell_angstrom": [10.5, 10.5, 30.0], "elements": "Si O O O O O Si Si Si O O Si O O O O Si O Si O O Si Si O O O Si O O Si O O Si Si O Si O Si O O Si Si Si O O O O O Si O O O O O O O O O Si O O O Si O Si O Si O O O Si O Hf Hf Hf O O O O O O O O O O O O Hf Hf Hf O O Hf Hf Hf O Hf Hf O Hf Hf O O O O O Hf O O O Hf Hf O Hf O O O Hf O Hf O O O O O O O O Hf O O O O O O Hf Hf Hf O Hf O O O O O O Mo Y O O Mo Mo O O Y O Mo O O O Y O Y O O O O O O O", "tags": "11100010111010010101100000010100011110001100100101010010101101101001010122221122211221111112112221212121112211112111221221111222221221212221112211111111111111111111111111", "positions_angstrom": [[8.296, 3.969, 11.027], [6.765, 3.6, 10.631], [5.64, 9.141, 10.186], [1.648, 9.165, 5.64], [3.771, 7.743, 5.262], [7.476, 1.032, 5.903], [4.319, 0.695, 18.184], [8.667, 5.42, 8.316], [3.962, 6.179, 12.926], [5.544, 0.096, 12.988], [1.578, 2.944, 14.378], [5.131, 8.196, 6.049], [8.814, 10.317, 11.844], [7.151, 5.95, 8.196], [3.136, 3.356, 7.205], [7.742, 8.009, 11.739], [9.757, 3.975, 6.294], [8.457, 4.961, 12.271], [4.71, 3.02, 7.177], [4.623, 1.971, 11.228], [1.991, 4.31, 9.432], [0.182, 9.459, 6.256], [2.316, 7.725, 5.958], [6.136, 0.165, 7.925], [9.752, 8.157, 5.919], [8.655, 4.036, 7.482], [6.038, 0.501, 6.366], [3.056, 1.227, 13.154], [9.465, 2.635, 5.488], [2.022, 4.587, 11.067], [4.958, 1.707, 6.239], [1.26, 6.576, 5.539], [10.224, 6.617, 6.104], [4.27, 0.693, 12.219], [4.628, 2.119, 18.884], [5.775, 2.39, 10.163], [2.221, 3.769, 17.014], [5.891, 5.716, 7.207], [1.317, 1.88, 8.507], [0.708, 3.971, 7.011], [6.593, 10.172, 9.376], [1.745, 2.159, 13.017], [0.189, 0.71, 8.666], [9.818, 6.382, 7.675], [10.003, 8.034, 10.651], [0.458, 9.828, 7.832], [9.933, 0.17, 5.54], [6.743, 1.085, 10.143], [9.016, 1.282, 6.256], [1.777, 3.106, 11.71], [6.062, 6.858, 6.033], [0.023, 0.483, 10.221], [9.345, 1.273, 7.877], [4.539, 5.926, 8.099], [3.507, 7.692, 9.902], [2.402, 7.455, 7.568], [3.421, 5.209, 11.694], [9.585, 5.311, 5.366], [9.805, 1.121, 11.518], [10.315, 5.665, 14.572], [4.741, 8.423, 7.62], [3.544, 9.951, 11.399], [8.694, 8.936, 10.809], [5.104, 2.772, 8.722], [4.316, 8.598, 10.973], [5.697, 9.625, 5.543], [1.774, 3.389, 8.076], [8.958, 5.009, 9.873], [5.662, 4.224, 6.608], [4.527, 7.608, 12.257], [3.788, 7.325, 8.375], [8.054, 9.454, 9.41], [4.292, 4.562, 24.298], [7.792, 9.815, 24.316], [6.042, 1.898, 23.201], [7.792, 0.783, 22.924], [2.451, 7.216, 20.991], [9.522, 2.598, 21.036], [6.044, 8.52, 24.686], [4.293, 3.309, 22.713], [7.796, 8.564, 22.731], [2.291, 6.399, 16.982], [7.713, 2.408, 18.773], [6.04, 5.71, 24.731], [6.039, 0.464, 24.737], [0.478, 5.032, 19.617], [6.118, 2.119, 21.141], [4.046, 8.609, 20.542], [6.09, 6.254, 15.444], [6.157, 6.228, 19.307], [4.249, 6.957, 19.162], [4.292, 0.782, 22.916], [9.581, 6.429, 19.15], [2.311, 6.128, 19.17], [4.292, 9.817, 24.313], [0.792, 0.783, 22.917], [0.792, 4.564, 24.304], [7.661, 3.32, 20.626], [4.295, 8.562, 22.73], [9.674, 6.525, 11.97], [7.791, 4.562, 24.302], [7.436, 7.705, 15.009], [2.542, 0.466, 24.734], [5.245, 5.612, 13.784], [7.113, 10.344, 19.565], [0.753, 7.596, 19.037], [2.544, 7.152, 23.21], [9.539, 3.27, 24.677], [5.826, 4.598, 20.411], [9.052, 2.658, 13.965], [4.319, 3.098, 20.551], [0.788, 8.842, 20.674], [9.545, 8.523, 24.687], [7.976, 8.806, 20.652], [0.326, 0.829, 15.675], [9.928, 2.973, 16.554], [7.793, 6.038, 22.918], [9.542, 1.901, 23.205], [10.048, 8.171, 16.044], [9.544, 7.154, 23.212], [2.544, 5.711, 24.731], [2.443, 9.79, 20.772], [7.839, 5.279, 15.338], [9.489, 7.321, 21.07], [2.58, 2.152, 21.135], [2.544, 3.271, 24.669], [0.788, 3.31, 22.72], [9.543, 0.466, 24.738], [2.542, 1.9, 23.2], [7.792, 3.311, 22.716], [5.71, 0.398, 17.233], [9.542, 5.711, 24.732], [0.794, 6.035, 22.917], [7.794, 7.553, 19.059], [0.793, 8.561, 22.73], [1.418, 2.037, 17.052], [0.792, 9.817, 24.312], [6.043, 7.153, 23.21], [6.041, 3.268, 24.67], [0.941, 3.171, 20.44], [7.503, 2.102, 16.217], [2.887, 4.428, 19.994], [4.294, 6.036, 22.913], [2.542, 8.523, 24.684], [2.194, 8.885, 15.017], [6.037, 7.682, 20.99], [7.311, 0.75, 18.051], [7.21, 9.347, 13.434], [3.034, 0.854, 17.254], [9.4, 6.015, 17.162], [9.085, 1.711, 15.352], [9.198, 6.792, 15.354], [8.668, 0.015, 14.577], [2.805, 8.856, 17.693], [0.239, 9.607, 14.356], [6.154, 5.54, 17.385], [3.01, 7.962, 16.286], [9.645, 7.795, 13.567], [8.135, 4.944, 19.41], [2.839, 6.329, 14.081], [8.108, 4.109, 17.207], [4.529, 9.992, 19.256], [1.738, 4.863, 15.274], [4.78, 7.776, 15.961], [0.821, 2.026, 18.907], [9.147, 2.555, 11.172], [0.448, 1.086, 12.716], [8.635, 10.482, 17.329], [0.842, 5.583, 11.547], [9.624, 9.884, 20.555]]}, "structure_after_r2SCAN": {"cell_angstrom": [10.5, 10.5, 30.0], "elements": "Si O O O O O Si Si Si O O Si O O O O Si O Si O O Si Si O O O Si O O Si O O Si Si O Si O Si O O Si Si Si O O O O O Si O O O O O O O O O Si O O O Si O Si O Si O O O Si O Hf Hf Hf O O O O O O O O O O O O Hf Hf Hf O O Hf Hf Hf O Hf Hf O Hf Hf O O O O O Hf O O O Hf Hf O Hf O O O Hf O Hf O O O O O O O O Hf O O O O O O Hf Hf Hf O Hf O O O O O O Mo Y O O Mo Mo O O Y O Mo O O O Y O Y O O O O O O O", "tags": "11100010111010010101100000010100011110001100100101010010101101101001010122221122211221111112112221212121112211112111221221111222221221212221112211111111111111111111111111", "positions_angstrom": [[8.226, 4.021, 11.003], [6.692, 3.638, 10.644], [5.567, 9.211, 10.207], [1.648, 9.165, 5.64], [3.771, 7.743, 5.262], [7.476, 1.032, 5.903], [3.991, 0.98, 17.989], [8.667, 5.42, 8.316], [3.813, 6.275, 12.866], [5.355, 0.18, 12.958], [1.422, 3.062, 14.388], [5.131, 8.196, 6.049], [8.746, 10.362, 11.83], [7.151, 5.95, 8.196], [3.136, 3.356, 7.205], [7.596, 8.045, 11.694], [9.757, 3.975, 6.294], [8.336, 5.039, 12.235], [4.71, 3.02, 7.177], [4.52, 2.046, 11.199], [1.936, 4.338, 9.418], [0.182, 9.459, 6.256], [2.316, 7.725, 5.958], [6.136, 0.165, 7.925], [9.752, 8.157, 5.919], [8.655, 4.036, 7.482], [6.038, 0.501, 6.366], [2.906, 1.317, 13.126], [9.465, 2.635, 5.488], [1.912, 4.651, 11.038], [4.958, 1.707, 6.239], [1.26, 6.576, 5.539], [10.224, 6.617, 6.104], [4.104, 0.781, 12.171], [4.316, 2.388, 18.721], [5.725, 2.419, 10.177], [1.824, 4.122, 16.979], [5.891, 5.716, 7.207], [1.317, 1.88, 8.507], [0.708, 3.971, 7.011], [6.56, 10.199, 9.39], [1.608, 2.264, 13.024], [0.189, 0.71, 8.666], [9.818, 6.382, 7.675], [9.963, 8.065, 10.796], [0.458, 9.828, 7.832], [9.933, 0.17, 5.54], [6.684, 1.107, 10.176], [9.016, 1.282, 6.256], [1.668, 3.185, 11.708], [6.062, 6.858, 6.033], [-0.008, 0.52, 10.226], [9.345, 1.273, 7.877], [4.539, 5.926, 8.099], [3.469, 7.727, 9.884], [2.402, 7.455, 7.568], [3.299, 5.305, 11.638], [9.585, 5.311, 5.366], [9.712, 1.171, 11.476], [10.079, 6.036, 14.284], [4.741, 8.423, 7.62], [3.413, 10.05, 11.307], [8.63, 8.936, 10.835], [5.104, 2.772, 8.722], [4.211, 8.689, 10.947], [5.697, 9.625, 5.543], [1.774, 3.389, 8.076], [8.936, 4.991, 9.854], [5.662, 4.224, 6.608], [4.373, 7.727, 12.259], [3.788, 7.325, 8.375], [8.019, 9.472, 9.427], [3.97, 4.912, 24.123], [7.47, 10.164, 24.141], [5.719, 2.247, 23.026], [7.47, 1.132, 22.749], [2.14, 7.526, 20.802], [9.202, 2.923, 20.875], [5.721, 8.87, 24.51], [3.97, 3.659, 22.538], [7.473, 8.913, 22.556], [2.03, 6.683, 16.761], [7.382, 2.721, 18.632], [5.717, 6.059, 24.556], [5.716, 0.813, 24.562], [0.174, 5.353, 19.48], [5.798, 2.446, 20.974], [3.726, 8.9, 20.364], [5.848, 6.445, 15.341], [5.854, 6.536, 19.15], [3.941, 7.261, 18.969], [3.97, 1.131, 22.741], [9.297, 6.744, 18.982], [2.011, 6.408, 18.948], [3.969, 10.166, 24.138], [0.469, 1.133, 22.742], [0.469, 4.913, 24.128], [7.34, 3.644, 20.463], [3.972, 8.911, 22.555], [9.598, 6.561, 12.144], [7.468, 4.911, 24.127], [7.188, 7.966, 15.044], [2.219, 0.816, 24.559], [5.088, 5.686, 13.701], [6.741, 10.662, 19.43], [0.474, 7.9, 18.836], [2.221, 7.502, 23.035], [9.216, 3.62, 24.502], [5.514, 4.914, 20.24], [8.789, 2.852, 13.828], [4.0, 3.406, 20.373], [0.476, 9.148, 20.482], [9.222, 8.872, 24.512], [7.658, 9.126, 20.463], [-0.03, 1.057, 15.638], [9.642, 3.272, 16.376], [7.47, 6.387, 22.743], [9.219, 2.25, 23.03], [9.752, 8.454, 16.037], [9.221, 7.503, 23.036], [2.221, 6.06, 24.556], [2.128, 10.089, 20.592], [7.644, 5.555, 15.217], [9.187, 7.647, 20.893], [2.266, 2.476, 20.964], [2.221, 3.62, 24.494], [0.465, 3.66, 22.544], [9.22, 0.815, 24.563], [2.22, 2.249, 23.025], [7.469, 3.66, 22.541], [5.383, 0.68, 17.055], [9.219, 6.06, 24.556], [0.471, 6.384, 22.742], [7.496, 7.86, 18.87], [0.47, 8.91, 22.554], [1.085, 2.344, 16.918], [0.469, 10.166, 24.137], [5.72, 7.502, 23.035], [5.718, 3.618, 24.495], [0.625, 3.49, 20.277], [7.188, 2.414, 16.096], [2.584, 4.737, 19.814], [3.971, 6.385, 22.738], [2.22, 8.872, 24.508], [1.892, 8.994, 14.626], [5.726, 7.984, 20.815], [6.959, 1.064, 17.908], [7.022, 9.453, 13.336], [2.718, 1.19, 17.056], [9.25, 6.214, 17.003], [8.755, 1.948, 15.24], [8.924, 7.105, 15.269], [8.335, 0.267, 14.501], [2.588, 9.176, 17.259], [-0.07, 9.868, 14.317], [5.873, 5.773, 17.252], [2.764, 8.166, 15.931], [9.267, 8.124, 13.571], [7.843, 5.267, 19.262], [2.674, 6.432, 14.01], [7.868, 4.377, 17.091], [4.155, 10.259, 19.038], [1.388, 5.08, 15.161], [4.547, 8.0, 15.641], [0.485, 2.315, 18.768], [9.068, 2.602, 11.134], [0.301, 1.209, 12.724], [8.289, 10.783, 17.215], [0.72, 5.614, 11.55], [9.304, 10.186, 20.334]]}, "run_times": ["melt and quench of 2 cells with the learned potential PET-MAD, 64 runs (170 atoms): 2,051 to 5,493 s each on 4 vCPUs (AMD EPYC, Intel Xeon).", "r²SCAN relaxation, 128 runs (170 atoms): 131 to 1,350 s each on 16 vCPUs (AMD EPYC, Intel Xeon).", "HSE06 single point, 4 runs (170 atoms): 487 to 845 s each on 16 vCPUs (AMD EPYC, Intel Xeon)."]}